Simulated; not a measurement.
{"property": "adsorption energy", "adsorbate": "SF6", "adsorbate_name": "sulfur hexafluoride", "adsorbate_formula": "F6S", "surface": "bare β-Ga₂O₃(010)", "series": ["Adsorption of fluorinating gases on bare β-Ga₂O₃(010), changing the gas", "Adsorption of the compounds MF6 on bare β-Ga₂O₃(010), changing the central atom M", "Adsorption of SF6 on bare oxides, changing the oxide", "Adsorption of SF6 on β-Ga₂O₃(010), changing how the surface is ended"], "definition": "The energy of the slab with one adsorbate, less those of the relaxed clean slab and the free adsorbate, so that a negative one means binding. It has no zero-point, thermal or spin–orbit term.", "method": "Plane-wave PAW DFT, with a dipole correction and Gaussian smearing of 0.01 eV, extrapolated to none. r²SCAN+rVV10 relaxed the slabs at a cutoff of 570 eV with the Γ point. rev-vdW-DF2, RPBE-D3, HSE06-D3 and ωB97M-V are self-consistent single points on those structures, at 510 eV (570 for ωB97M-V). D3 is the dftd3 library's, with zero damping for RPBE and Becke–Johnson damping for HSE06. The free adsorbate is in a box, at Γ. The DFT code's cutoffs are the middle of a smooth edge, and its single points have its search for lower electronic states. The slab's runs have no spin, and that with the adsorbate was tested for a magnetic state.", "slab": "The slab was cut from the bulk crystal, with 6 planes, of which the lowest 2 are held. Its back is bare and relaxed. Its cell has 48 Ga and 72 O, and one adsorbate on one side, which is 0.73 per nm².", "search": "The learned potential PET-MAD with D3 and another learned potential proposed poses from 240 starts and 48 further moves. DFT took a few steps in 10 trials, and went on to relax 4. The search was for the whole molecule, and didn't look for its reactions, whose products may lie much lower. Starts were put in contact, so a barrier may lie between the gas and a structure here.", "known_errors": "Against 25 measured energies of small molecules on bare MgO, TiO₂ and ZnO, r²SCAN+rVV10 passed our check. It missed them by 0.12 eV on average (20% of their mean), always binding too strongly, and changes between like cases by 0.08 eV (23%). The other methods' errors in the energies were 9% in rev-vdW-DF2, 17% in RPBE-D3, 24% in HSE06-D3 and 19% in ωB97M-V. None of those adsorbates had F or S, so this case counts as unchecked. In 76 adsorptions of molecules on silicon and, less often, its oxide and nitride, mostly weak ones, the mean differences from our values corrected to CCSD(T) were 8% (0.05 eV) for r²SCAN+rVV10, 10% for rev-vdW-DF2, 12% for ωB97M-V, 15% for RPBE-D3 and 17% for HSE06-D3. In 70 random cases, two searches that were at least as thorough as this one differed by over 0.05 eV in five (by up to 1.2 eV, or about 50%), and in a sixth only one of them found a minimum with the molecule whole. So a lower structure is missed in a few per cent or more. In 25 cases, 1.3 to 2 times the area moved the energy by 0.02 eV on average (1%), and 0.19 at most. In 27 cases on nine crystalline faces, a slab half as thick again moved it by 0.01 eV on average (1%) and 0.08 at most, but on rutile TiO₂(110) the thickness moved it by up to 0.3 eV (12%).", "notes": ["The energies here count from a higher, metastable form."], "adsorption_energy_eV": {"r²SCAN+rVV10": -0.47, "rev-vdW-DF2": -0.26, "RPBE-D3": -0.17, "HSE06-D3": -0.35, "ωB97M-V": -0.44}, "agreement": "The 5 functionals agree on the sign. They span 0.30 eV, or 64% of r²SCAN+rVV10's value.", "in_r²SCAN+rVV10": {"geometry": {"about": "A bond here is a distance within 0.4 Å of the sum of two covalent radii, or 0.3 Å with H, and a partial one within about 0.7 Å.", "binding": "Its F is near enough to the surface's Ga for a long or partial bond.", "bonds_to_the_surface": {"adsorbate F (which had bonds to 1 S) to surface Ga (which had bonds to 3 O)": {"ang": [2.46], "bond_index_ICOBI": [0.11]}}, "height_of_its_lowest_F_over_the_outermost_O_ang": 1.71, "its_most_changed_bonds_free_and_adsorbed_ang": {"S–F": [[1.574, 1.605], [1.574, 1.605], [1.574, 1.561], [1.574, 1.561]]}, "largest_move_in_the_slab_but_for_H_ang": {"Ga": 0.05}, "shortest_distance_to_its_periodic_images_ang": 9.16}, "parts_of_the_energy_eV": {"straining_the_slab": 0.01, "straining_the_adsorbate": 0.04, "joining_the_two_in_those_shapes": -0.52}, "rVV10's_term_within_the_whole_eV": -0.27, "bader_charges_e": {"net_on_the_adsorbate's_atoms": -0.01, "at_its_closest_bonds_before_and_after": {"adsorbate F (which had bonds to 1 S)": [-0.69, -0.7], "surface Ga (which had bonds to 3 O)": [1.85, 1.88]}}, "dipole_of_the_free_adsorbate_debye": 0.0, "shift_of_the_vacuum_level_on_adsorption_eV": -0.44, "other_relaxed_structures": [{"binding": "Its F is near enough to the surface's Ga for a long or partial bond.", "closest_bonds": ["adsorbate F (which had bonds to 1 S) to surface Ga (which had bonds to 3 O), 2.30 Å"], "energy_from_the_same_zero_eV": -0.41}], "structure": {"about": "In Å, from the slab's nearest atom, with z along the outward normal.", "cell_ang": [[11.595, 0.0, 0.0], [-2.913, 11.854, 0.0], [0.0, 0.0, 29.0]], "adsorbate": ["S 1.47 1.41 3.18", "F 2.58 1.47 4.28", "F 2.60 1.47 2.04", "F 1.38 2.97 3.16", "F 1.56 -0.15 3.16", "F 0.35 1.35 4.26", "F 0.35 1.36 2.03"], "nearest_atoms_of_the_slab": ["Ga 0.00 0.00 0.00", "Ga 2.95 2.82 0.00", "O 1.54 -0.89 0.29", "O 1.41 3.71 0.29", "O -1.23 3.36 0.33", "O 4.18 -0.54 0.33", "O -1.61 -0.53 0.34", "O 4.57 3.35 0.34", "O 0.14 1.34 -1.24", "O 2.81 1.48 -1.24", "Ga -0.09 3.29 -1.14", "Ga 3.04 -0.46 -1.14"]}}, "orbital_levels_from_the_vacuum_eV": {"about": "A thin slab's edges differ from a thick crystal's, and may be those of either face. An empty level within 1.2 eV of the vacuum is left out.", "r²SCAN+rVV10": {"clean_slab_over_the_whole_zone": {"highest_filled": -6.41, "lowest_empty": -4.49}, "free_adsorbate": {"highest_filled": -10.69, "lowest_empty": -2.46}, "with_the_adsorbate_on_the_mesh": {"highest_filled": -5.97, "lowest_empty": -4.05, "shares_of_those_on_the_adsorbate": [0.0, 0.04]}}, "HSE06": {"clean_slab_over_the_whole_zone": {"highest_filled": -7.19, "lowest_empty": -4.08}, "free_adsorbate": {"highest_filled": -12.01, "lowest_empty": -2.0}, "with_the_adsorbate_on_the_mesh": {"highest_filled": -6.76, "lowest_empty": -3.65, "shares_of_those_on_the_adsorbate": [0.0, 0.04]}}}, "runs_below": "They are those on the slab with its adsorbate, and any that ran out of memory. The references' had like inputs, and are left out with their warnings. The first steps were stopped after six on purpose, which the DFT code can call a failure.", "run_times": ["relaxations with a learned potential, and not DFT (127 atoms): 32 s on one shared H100.", "search for poses with the learned potential PET-MAD-S 1.6.0 and D3 (127 atoms): 1,312 s on 16 vCPUs (AMD EPYC).", "r²SCAN+rVV10 first steps from several poses in the DFT code, 3 runs (127 atoms): 220 to 437 s each on 8 vCPUs (AMD EPYC).", "r²SCAN+rVV10 relaxation, 4 runs (127 atoms): 43 to 515 s each on 8 vCPUs (AMD EPYC, Intel Xeon).", "r²SCAN+rVV10 single point, 2 runs (127 atoms): 246 to 603 s each on 8 vCPUs (AMD EPYC, Intel Xeon).", "rev-vdW-DF2 and RPBE single points (127 atoms): 58 s on 8 vCPUs (AMD EPYC).", "HSE06 single point (127 atoms): 518 s on 8 vCPUs (AMD EPYC).", "ωB97M-V single point (127 atoms): 2,266 s on 8 vCPUs (Intel Xeon)."]}